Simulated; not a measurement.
{"step": "(CH3)2NNH2* → CH3N(CH2)NH2* + H*", "face": "Rh(111)", "about": "Part of a network of reactions for the thermal atomic layer deposition of Rh on itself. The slab was cut from the crystal at rev-vdW-DF2's lattice (a = 3.811 Å), and is 6.6 Å thick, with its lowest 50% of atoms held. In rev-vdW-DF2's tests of this slab with Cl, CO and an adatom, a finer k-mesh than the energies' moved an energy of adsorption by up to 0.01 eV (0.6%), a wider cell (where the site was the same) by 0.04 eV (2.1%), and more held layers by 0.06 eV (3.0%), where the percentages are of those energies' mean size. The clean slab has no moment in rev-vdW-DF2, but r²SCAN+rVV10 has a magnetic state that is 3 meV an atom lower, which isn't used.", "method": "Plane-wave PAW DFT in our DFT code. rev-vdW-DF2 made the structures and vibrations, from starts that learned potentials proposed, and r²SCAN+rVV10, optB88-vdW and RPBE are single points on those structures. optB88-vdW is close kin to rev-vdW-DF2, so their agreement shows little, and RPBE has no dispersion, so it binds large fragments too weakly. A star marks what is adsorbed. Each fragment is alone in its cell on a clean face, where a film that grows is crowded and rough. Energies are electronic, with no zero-point energy unless they say so. The slab is Rh64, with its lowest 32 atoms held, in a cell of 1.01 nm² by 25 Å, with a dipole correction. Its k-mesh is 2×2 shifted for structures and 3×3 shifted for energies, which are extrapolated from a Gaussian smearing of 0.2 eV. Each energy had a search for lower electronic states. rev-vdW-DF2's also tested for a magnet, and the other methods have spin only where it found one. Wavenumbers are with the slab held still, so by the reduced mass the stretch of a bond to one of its atoms is too low, by up to about half where that atom is much the lighter. Reactants and products are each at their lowest found, and apart, from runs that aren't among those timed here. Free molecules and solids were relaxed in rev-vdW-DF2 too, in cells and meshes of their own, and each method has one cutoff for them and the slab. Atoms count as bonded within 1.22 times the sum of their covalent radii plus 0.1 Å, and hollows of different stacking aren't told apart.", "search": "The learned potential PET-MAD began 18 scans and 40 guesses with the bonds half made, and refined the lowest, which it also tried at 24 other places. Another learned potential climbed from 32 copies of the lowest tops. DFT tried 4 of the lowest paths, and a lower one may exist. Moves between sites and conformers are taken to be faster than the step. One calculator jumped between all these structures, which is the likely cause of any warning on its trajectory's energy.", "known_errors": ["Against 15 barriers of small molecules on Ru, Rh, Ir and NiAl, derived from measurements (three are those of functionals that match molecular beams, one of them RPBE), the mean absolute error was 0.41 eV (46% of the mean size) in rev-vdW-DF2, 0.50 (55%) in r²SCAN+rVV10, 0.35 (39%) in optB88-vdW and 0.16 (18%) in RPBE. On average rev-vdW-DF2 put the 7 from the gas 0.56 eV (77%) too low, the 5 splittings on the surface 0.29 eV (31%) too low and the 3 recombinations 0.28 eV (22%) too high. In rev-vdW-DF2, 29 differences between them of over 0.2 eV (0.87 on average) were 58% off, and 86% had the right sign. So rev-vdW-DF2 missed our pass mark (0.2 eV and 25%, with differences under 50% off and 85% right in sign). RPBE met it. Trends between faces are barely tested. No measured case had a halogen, a precursor or a large ligand, or was on Mo or a silicide.", "A random 162 steps were searched again on PET-MAD alone, about three times as hard and from another seed. In rev-vdW-DF2 its top was over 0.1 eV lower (about 14% of a typical barrier) in 24, and that much higher in 11. Only 10 of the lower ones were converged saddles that lead to the products, and those were at most 0.5 eV lower.", "As a test of the program alone, VASP made r²SCAN+rVV10 single points on the same structures for 1099 steps of smaller fragments without spin. Its barriers differed from our DFT code's by a mean 0.004 eV (0.6% of their mean size), and by at most 0.03."], "outcome": "The top is a saddle that was converged on DFT's forces, with a negative curvature along its mode. DFT relaxations from its two sides gave the structures before and after it. Those could stop at 0.05 eV/Å, so either may be a shelf and no true minimum.", "top_above_the_reactants_eV": {"rev-vdW-DF2": 0.7, "r²SCAN+rVV10": 0.67, "optB88-vdW": 0.81, "RPBE": 0.85, "range": "0.18 eV, 24% of their mean size (0.14 eV without RPBE)"}, "top_above_the_free_molecule_eV": {"rev-vdW-DF2": -1.01, "r²SCAN+rVV10": -1.32, "optB88-vdW": -0.92, "RPBE": 0.49, "range": "1.81 eV, 194% of their mean size (0.40 eV without RPBE)", "signs": "differ, but only by RPBE's"}, "reaction_energy_eV": {"rev-vdW-DF2": -0.27, "r²SCAN+rVV10": -0.35, "optB88-vdW": -0.17, "RPBE": -0.1, "range": "0.25 eV, 112% of their mean size (0.18 eV without RPBE)", "signs": "agree"}, "rates": {"about": "By transition-state theory, at kT/h over the highest in free energy of the top and the two sides, with no tunnelling, diffusion or count of equivalent paths. Where two fragments meet, a constant is per site, and is to be multiplied by both coverages. The adsorbate's atoms vibrate harmonically on a rigid slab, with imaginary modes and those under 50 cm⁻¹ raised to that, which understates the entropy of what is loosely bound.", "°C": [200, 300, 400], "forward": {"rev-vdW-DF2_zero_point_change_to_the_top_eV": -0.16, "rev-vdW-DF2_prefactor_over_the_top_at_300_°C_per_s": "2.2e+12", "log10_rate_constant_per_s": {"rev-vdW-DF2": [6.5, 7.6, 8.3], "r²SCAN+rVV10": [6.8, 7.8, 8.5], "optB88-vdW": [5.3, 6.6, 7.5], "RPBE": [4.9, 6.2, 7.2], "range": [1.9, 1.6, 1.3], "range_without_RPBE": [1.5, 1.2, 1.0]}}, "backward": {"rev-vdW-DF2_zero_point_change_to_the_top_eV": -0.01, "rev-vdW-DF2_prefactor_over_the_top_at_300_°C_per_s": "1.5e+13", "log10_rate_constant_per_s": {"rev-vdW-DF2": [2.9, 4.8, 6.1], "r²SCAN+rVV10": [2.3, 4.3, 5.7], "optB88-vdW": [2.8, 4.7, 6.0], "RPBE": [3.1, 4.9, 6.2], "range": [0.8, 0.6, 0.5], "range_without_RPBE": [0.6, 0.5, 0.4]}}, "from_the_gas": {"about": "Of an ideal gas that is trapped at every collision, and then either leaves or takes this step, on 15 sites a nm².", "collisions_per_site_and_s_at_10_Pa": [10000.0, 9500.0, 8700.0], "log10_chance_per_collision": {"rev-vdW-DF2": [0.0, 0.0, 0.0], "r²SCAN+rVV10": [0.0, 0.0, 0.0], "optB88-vdW": [0.0, 0.0, 0.0], "RPBE": [-10.0, -9.2, -8.5], "range": [10.0, 9.2, 8.5], "range_without_RPBE": [0.0, 0.0, 0.0]}}}, "in_rev-vdW-DF2": {"apart": {"(CH3)2NNH2*": "N to 1 Rh (×2)", "CH3N(CH2)NH2*": "C to 1 Rh; N to 1 Rh (×2)", "H*": "H to 3 Rh"}, "along_the_path": {"before": {"eV_against_the_top_on_the_structures_mesh": -0.69, "parting_C6–H7_Å": 1.1, "bonded": "N to 1 Rh (×2)"}, "top": {"eV_against_the_top_on_the_structures_mesh": 0.0, "parting_C6–H7_Å": 1.45, "bonded": "N to 1 Rh (×2); C to 1 Rh; H to 1 Rh"}, "after": {"eV_against_the_top_on_the_structures_mesh": -0.95, "parting_C6–H7_Å": 2.63, "bonded": "N to 1 Rh (×2); C to 1 Rh; H to 3 Rh"}}, "at_the_top": {"bonds_to_the_slab_Å": {"N5–Rh(s)": [2.21], "C6–Rh(s)": [2.21], "H7–Rh(s)": [1.62], "N10–Rh(s)": [2.14]}, "own_bonds_Å": {"C1–N5": 1.48, "N5–C6": 1.48, "N5–N10": 1.46}, "bader_charge_e": 0.18, "bader_charges_e": {"C1": 0.28, "N5": -0.62, "C6": 0.16, "N10": -0.66}, "work_function_eV": {"clean": 5.43, "with_it": 3.74}, "d_band_centre_of_the_bonded_atoms_when_clean_eV": -1.77, "largest_move_of_a_slab_atom_Å": 0.12, "wavenumbers_cm-1": "891i 111 127 133 209 267 302 330 359 441 489 579 611 768 802 918 1006 1032 1099 1115 1182 1195 1274 1380 1398 1419 1433 1535 1945 2835 2900 2988 3006 3041 3207 3302", "structure_Å": "C1 0.00 0.00 3.24; H2 -0.99 -0.46 3.10; H3 -0.11 1.09 3.17; H4 0.44 -0.28 4.21; N5 0.88 -0.43 2.12; C6 2.24 0.14 2.22; H7 3.31 -0.57 1.55; H8 2.18 1.24 2.30; H9 2.72 -0.23 3.16; N10 1.04 -1.88 2.09; H11 0.12 -2.31 2.26; H12 1.71 -2.18 2.83; Rh(s) 0.17 0.02 0.08; Rh(s) 2.89 0.05 0.11; Rh(s) 1.50 -2.36 0.05"}}, "notes": ["No barrier was sought between the gas and its adsorbed state."], "run_times": ["a search for a fragment's poses with the learned potential PET-MAD (76 atoms): 372 s on 16 vCPUs (AMD EPYC).", "a search for a step's saddles with the learned potential PET-MAD (76 atoms): 1,349 s on 16 vCPUs (AMD EPYC).", "rev-vdW-DF2 search for a saddle and its ends in our DFT code, with the learned potential PET-MAD choosing the steps, 2 runs (76 atoms): 644 to 836 s each on 16 vCPUs (AMD EPYC).", "rev-vdW-DF2 relaxation of a slab in our DFT code (64 atoms): 27 s on 16 vCPUs (AMD EPYC).", "rev-vdW-DF2 single point on a slab in our DFT code, with a search for lower electronic states, 3 runs (64 to 76 atoms): 18 to 386 s each on 16 vCPUs (AMD EPYC).", "r²SCAN+rVV10 single point on a slab in our DFT code, with a search for lower electronic states, 2 runs (64 to 76 atoms): 101 to 280 s each on 16 vCPUs (AMD EPYC).", "optB88-vdW single point on a slab in our DFT code, with a search for lower electronic states, 2 runs (64 to 76 atoms): 40 to 61 s each on 16 vCPUs (AMD EPYC).", "RPBE single point on a slab in our DFT code, with a search for lower electronic states, 2 runs (64 to 76 atoms): 29 to 75 s each on 16 vCPUs (AMD EPYC).", "searches for saddles and their ends with a learned potential, and not DFT (76 atoms): 13 s on one shared H100.", "rev-vdW-DF2 force constants of an adsorbate by finite differences in our DFT code, 2 runs (76 atoms): 521 to 730 s each on 16 vCPUs (AMD EPYC)."]}